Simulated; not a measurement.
{"formula": "Cs2AgICl6", "space_group": "I4/mmm", "property": "effective masses", "method": {"name": "r²SCAN+rVV10 without spin–orbit coupling or phonons, as the bare bands' conductivity masses, averaged over each edge's carriers at 300 K", "program": "The DFT code and BoltzTraP2 26.3.1"}, "notes": ["A carrier's mass is the harmonic mean over directions.", "The distance to the next band is the least at one k-point, among the states within 0.1 eV of the edge.", "Spin–orbit coupling on its heavy atoms can change the masses markedly.", "Values are capped at 50 mₑ. A heavier mass is only rough, and the interpolation's noise can make it far too light.", "Coordinates of k are in the reciprocal axes of the conventional cell.", "The remaining notes are on the crystal's structure and ground state.", "The ground state's two gaps alone don't show whether spin–orbit coupling has inverted the bands.", "r²SCAN+rVV10 puts Cu's and Ag's filled d levels too high, so such a compound's gap is typically 1 to 2 eV too narrow, and can close.", "With spin–orbit coupling a gap in r²SCAN+rVV10 is usually too narrow, unless the bands are inverted, so it needn't be nearer the real one than the gap without."], "caution": "Some of these results are doubtful; see the notes after them.", "values": {"electron_mass_mₑ": 0.13, "electron_masses_by_direction_mₑ": {"in the ab plane": 0.086, "along c": "over 50"}, "electron_density_of_states_mass_mₑ": 0.7, "effective_density_of_conduction_states_at_300_K_per_cm3": 1.5e+19, "conduction_bottom_at": "zone-boundary point k = (0, 0, 1)", "distance_to_the_next_conduction_band_eV": 1.81, "hole_mass_mₑ": 0.43, "hole_masses_by_direction_mₑ": {"in the ab plane": 0.29, "along c": 5.9}, "hole_density_of_states_mass_mₑ": 2.8, "effective_density_of_valence_states_at_300_K_per_cm3": 1.2e+20, "valence_top_at": "zone-boundary point k = (0.5, 0.5, 0)", "distance_to_the_next_valence_band_eV": 0.0}, "structure": {"cell": {"a": 7.782, "c": 10.76}, "sites": [["Cs", "4d", 0, 0.5, 0.25], ["Ag", "2a", 0, 0, 0], ["I", "2b", 0, 0, 0.5], ["Cl", "4e", 0, 0, 0.2659], ["Cl", "8h", 0.2154, 0.2154, 0]], "relaxed_in": "r²SCAN+rVV10", "starting_structure": "a calculated one from the Alexandria database"}, "ground_state": {"method": "r²SCAN+rVV10", "program": "dft", "energy_above_hull_meV_per_atom": 59, "magnetic_order": "none"}, "notes_on_the_results": {"notes": ["Electrons, whose edge lies at the zone-boundary point k = (0, 0, 1): 0.086 mₑ in the ab plane and 420 along c, with a harmonic mean of 0.13. Their density-of-states mass, with all bands and valleys, is 0.70 mₑ. At the edge's own wavevector, the next band lies 2.25 eV higher. Among the states within 0.1 eV of the edge, that vertical distance falls to about 1.81 eV.", "Spin–orbit coupling may invert these bands, which would make these masses false."], "on_the_method": {"known_error": "Spin–orbit coupling takes much of this crystal's gap, so these masses can be far off, which our tests don't cover."}}, "run_times": {"this_property": ["r²SCAN+rVV10 single point with band energies (10 atoms, 75 k-points, bands at 27 k-points): 17 s on 4 vCPUs (Intel Xeon).", "r²SCAN+rVV10 single point with band energies, 5 runs (10 atoms, 75 k-points): from 17 s (bands at 246 k-points) to 35 s (bands at 245 k-points) on 16 vCPUs, summing to 2.0 min.", "BoltzTraP2, band interpolation and Boltzmann transport (10 atoms, 3 bands, 641 irreducible k-points): 11 s on 4 vCPUs (Intel Xeon).", "Together these used 35 vCPU-minutes."]}}